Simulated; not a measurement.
{"formula": "Ba3Au3Sn", "space_group": "C2/m", "property": "Mössbauer parameters", "of": {"nucleus": "197Au"}, "method": {"name": "r²SCAN", "program": "dft", "known_error": "Those of linear gold(I) were 11 to 38% too small, and those of square-planar gold(III) up to 1.9 mm/s off, most of all where the measured one is near zero."}, "notes": ["Spin–orbit coupling is left out, which can move the gradients at and beside Au and Sn. In our tests it moved some heavy elements' by next to nothing, and Bi's in Bi₂Se₃ by over half.", "The line was fitted to shifts from −1.47 to +2.45 mm/s, so one outside that range may be further off."], "values": {"sites": {"Au1": {"isomer_shift_mm_per_s": null, "quadrupole_splitting_mm_per_s": 1.52, "Vzz_1e21_V_per_m2": 14.2, "asymmetry": 0.17, "Vzz_axis": "along c"}, "Au2": {"isomer_shift_mm_per_s": null, "quadrupole_splitting_mm_per_s": 1.6, "Vzz_1e21_V_per_m2": 14.8, "asymmetry": 0.33, "Vzz_axis": "along b"}, "Au3": {"isomer_shift_mm_per_s": null, "quadrupole_splitting_mm_per_s": 1.24, "Vzz_1e21_V_per_m2": 10.9, "asymmetry": 0.66, "Vzz_axis": "along b"}}}, "structure": {"cell": {"a": 12.459, "b": 4.605, "c": 16.674, "beta": 107.92}, "sites": [["Ba", "4i", 0.0198, 0, 0.3807], ["Ba", "4i", 0.1061, 0, 0.9252], ["Ba", "4i", 0.2296, 0, 0.2338], ["Au", "4i", 0.3732, 0, 0.4625], ["Au", "4i", 0.3918, 0, 0.9224], ["Au", "4i", 0.4899, 0, 0.7788], ["Sn", "4i", 0.2517, 0, 0.5846]], "relaxed_in": "r²SCAN", "starting_structure": "a calculated one from the Alexandria database"}, "ground_state": {"method": "r²SCAN", "program": "dft", "energy_above_hull_meV_per_atom": 74, "magnetic_order": "none"}, "notes_on_the_results": {"notes": ["The parameters are for atoms at rest. Velocities are for the γ ray of 77.3 keV. The splitting has the sign of eQVzz, for the ground level's tabulated quadrupole moment Q of +547 mb (Stone, IAEA, INDC(NDS)-0833, 2021). A site's number counts its element's sites in the structure's order.", "At Au1 the isomer shift comes out as +4.20 mm/s.", "At Au2 the isomer shift comes out as +6.61 mm/s.", "At Au3 the isomer shift comes out as +7.04 mm/s.", "By Löwdin's projections in the DFT code, Au1's d orbitals hold 9.63 electrons, and dxy + dx²−y² − (dxz + dyz)/2 − dz² is 0.00, with z along the axis of Vzz; Au2's d orbitals hold 9.73 electrons, and dxy + dx²−y² − (dxz + dyz)/2 − dz² is 0.00, with z along the axis of Vzz; Au3's d orbitals hold 9.73 electrons, and dxy + dx²−y² − (dxz + dyz)/2 − dz² is +0.01, with z along the axis of Vzz. These counts move charge from anions to cations, so they compare only between sites with like neighbours, and to about 0.03 electron. A positive imbalance makes Vzz more positive, but uneven p orbitals, which aren't counted, often outweigh it.", "The isomer shift is against a source in Pt, from the density at the nucleus by a straight line that is fitted to the measured shifts of 12 sites. It misses those by nearly a fifth of their range, so the shift isn't given as a value."]}, "run_times": {"this_property": ["r²SCAN single point with electric field gradients (14 atoms, 432 k-points): 27 s on 16 vCPUs (Intel Xeon).", "r²SCAN single point with electric field gradients on a coarser k-mesh as a check (14 atoms, 225 k-points): 62 s on 4 vCPUs (Intel Xeon).", "r²SCAN single point (14 atoms, 225 k-points): 37 s on 16 vCPUs (AMD EPYC).", "Together these used 21 vCPU-minutes."]}}